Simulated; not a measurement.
{"formula": "Au3BiSb", "space_group": "P-1", "property": "plasma frequency and Fermi velocity", "method": {"name": "r²SCAN", "program": "The DFT code and BoltzTraP2 26.3.1", "known_error": "In our tests on 28 metals, its plasma frequencies missed the measured ones by 13% in the median and were mostly too high, most of all in the magnets Fe and FeSn, at 1.7 and 2.6 times the measured."}, "notes": ["BoltzTraP2 interpolated the bands from 11268 irreducible k-points. The sums over the Fermi surface are at 300 K, without spin–orbit coupling. The plasma frequency is Drude's, unscreened. All electrons are taken to have one mean free path λ, which isn't calculated. Correlations that make electrons heavier are left out."], "structure": {"cell": {"a": 5.927, "b": 6.325, "c": 7.325, "alpha": 76.96, "beta": 64.43, "gamma": 66.18}, "sites": [["Au", "2i", 0.289, 0.6287, 0.2088], ["Au", "2i", 0.2983, 0.2041, 0.099], ["Au", "2i", 0.4392, 0.8193, 0.6441], ["Bi", "2i", 0.2188, 0.4293, 0.7165], ["Sb", "1a", 0, 0, 0], ["Sb", "1b", 0, 0, 0.5]], "relaxed_in": "r²SCAN", "starting_structure": "a calculated one from the Alexandria database"}, "values": {"plasma_frequency_eV": 5.06, "rms_fermi_velocity_1e5_m_per_s": 7.49, "resistivity_times_mean_free_path_1e-16_ohm_m2": 15.4, "lowest_plasma_frequency_eV": 4.77, "highest_plasma_frequency_eV": 5.51, "resistivity_times_mean_free_path_along_best_axis_1e-16_ohm_m2": 13.7, "resistivity_times_mean_free_path_along_worst_axis_1e-16_ohm_m2": 16.9}, "ground_state": {"method": "r²SCAN", "program": "dft", "energy_above_hull_meV_per_atom": 99, "magnetic_order": "none"}, "notes_on_the_results": {"notes": ["The plasma frequency is 5.51 eV at 12° from a, 4.87 at 11° from [01−1] and 4.77 at 21° from [1−1−1], with a root mean square of 5.06. On their own k-mesh, these sums have 0.39 states per eV and atom at the Fermi level.", "The resistivity times λ is 13.7 × 10⁻¹⁶ Ω m² at 18° from [111], 16.0 at 5° from [01−1] and 16.9 at 22° from [1−1−1], with a harmonic mean of 15.4."]}, "run_times": {"this_property": ["r²SCAN single point with band energies, 23 runs (10 atoms, 210 k-points): from 21 s (bands at 320 k-points) to 2.0 min (bands at 705 k-points) on 16 vCPUs, summing to 23 min.", "BoltzTraP2, band interpolation and Boltzmann transport, 3 runs (10 atoms): from 11 s (6 bands, 197 irreducible k-points) to 28 s (7 bands, 1,410 irreducible k-points) on 4 vCPUs (AMD EPYC), summing to 56 s.", "BoltzTraP2, band interpolation and Boltzmann transport, 2 runs (10 atoms, 7 bands): 35 s (4,050 irreducible k-points) and 5.0 min (11,268 irreducible k-points) on 32 vCPUs.", "Together these used 9.2 vCPU-hours."]}}